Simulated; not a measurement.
{"material": "Ti₂Ga on GaP(001)", "family": "metallic compounds on III–V and II–VI semiconductors", "design": {"semiconductor": "GaP", "face": "(001)", "contact": "Ti2Ga"}, "name": "Ti₂Ga on GaP(001)", "semiconductor": "GaP", "semiconductor_face": "(001)", "contact": "Ti2Ga", "contact_structure": "relaxed from COD 1522382", "contact_space_group": "P6_3/mmc", "spin": "none, so any magnetic order is left out", "terminating_element": null, "segregated_element": null, "method": "Periodic cells of alternating semiconductor and contact, each with two interfaces and its own orientation of the contact, which takes the strain. The learned potential PET-MAD chose each cell's endings and arrangement. Our DFT code then relaxed all but the semiconductor's middle in r²SCAN (PAW, 480 eV). A barrier joins r²SCAN's Fermi level to the bulk's HSE06 band edges through the electrostatic potential in that middle, with spin–orbit coupling in the valence edge. It and the interface energy are means of the cell's two interfaces. The interface energy is against the bulk semiconductor and the strained contact, whose strain energy is the learned potential's, at the chemical potentials given, which are in the middle of any range that is left free, and against the pure element for any added atoms. That with no reservoir has each cell at the potentials that favour it least, of those that the two crystals allow. A relaxation has settled once its forces are under 0.12 eV/Å and the next step promises under 0.03 eV, or once they are under 0.35 eV/Å and two steps have gained under 0.03 eV.", "check_against_measurements": {"summary": "This method failed its comparison with measurements on such contacts. Against 47 published barriers of cleanly laid contacts on III–V crystals, nearly all pure metals and two on an antimony-covered face, it was 0.30 eV off (root mean square), and 0.19 eV too low on average. The difference between two contacts on one crystal was 0.22 eV off, which is worse than the 0.17 eV of predicting none, though the difference between two semiconductors under one metal did beat that. These compounds, the ordered alloys and interface energies are unchecked. So these values are this method's, and aren't known to be a real contact's.", "properties": {}}, "notes": ["every interface is clean and at 0 K; the search lets the outer 3 to 4 Å of each crystal mix, which for a reactive metal can take up most or all of the contact, as that may be only 11 Å thick", "the search is short and can miss the lowest arrangement, and the barriers have no image lowering or band bending", "the k-mesh is shifted to leave out the zone's centre, so states at a band's very edge aren't sampled; a negative barrier means that the Fermi level lies in the band, and its size is rough", "VASP supplied the band edges' small steps from the k-mesh to the true extrema, and the spin–orbit shift"], "caution": "Some of these results are doubtful; see the notes after them.", "electron_barrier_eV": 1.09, "hole_barrier_eV": 1.15, "hse06_band_gap_eV": 2.23, "interface_energy_J_per_m2": 0.04, "interface_energy_with_no_reservoir_J_per_m2": 0.56, "values_are": "means over the cells", "cells_without_a_result": 0, "barrier_standard_error_eV": 0.09, "barrier_standard_error_is": "from the difference between a cell's two interfaces", "chemical_potentials_against_the_elements_eV": {"Ga": -0.53, "P": -0.53, "Ti": -0.43}, "cells": [{"contact_face": "(0001)", "contact_strains_percent": [-1.2, -2.2], "area_angstrom2": 118.8, "formula": "Ga100P72Ti84", "electron_barrier_eV": 1.05, "hole_barrier_eV": 1.19, "interface_energy_J_per_m2": -0.0, "rough_electron_barriers_at_the_semiconductors_upper_and_lower_faces_from_the_field_in_its_middle_eV": [0.94, 1.15], "depth_of_the_deepest_atom_whose_bonding_differs_from_the_bulks_angstrom": 4.0, "k_mesh": [4, 2, 1], "largest_force_eV_per_angstrom": 0.115, "relaxation_settled": true, "thickest_mixed_layer_angstrom": 2.9, "contact_atoms": 120, "contact_atoms_over_3.6_angstrom_from_the_semiconductors": 70, "structure_from_the_learned_potential": {"lattice_angstrom": [[-7.707, 0.0, 0.0], [-3.854, -15.415, 0.0], [2.967, -5.708, 38.397]], "species": ["Ti", "Ti", "Ti", "Ti", "Ti", "Ti", "Ti", "Ga", "Ga", "Ti", "Ti", "Ti", "Ti", "Ga", "Ga", "Ga", "Ga", "Ga", "Ti", "Ti", "Ti", "P", "Ti", "Ti", "Ti", "Ti", "Ti", "Ti", "P", "P", "P", "P", "P", "P", "Ti", "Ti", "P", "Ga", "Ga", "Ga", "Ga", "Ga", "Ga", "Ga", "Ga", "P", "P", "P", "P", "P", "P", "P", "P", "Ga", "Ga", "Ga", "Ga", "Ga", "Ga", "Ga", "Ga", "P", "P", "P", "P", "P", "P", "P", "P", "Ga", "Ga", "Ga", "Ga", "Ga", "Ga", "Ga", "Ga", "P", "P", "P", "P", "P", "P", "P", "P", "Ga", "Ga", "Ga", "Ga", "Ga", "Ga", "Ga", "Ga", "P", "P", "P", "P", "P", "P", "P", "P", "Ga", "Ga", "Ga", "Ga", "Ga", "Ga", "Ga", "Ga", "P", "P", "P", "P", "P", "P", "P", "P", "Ga", "Ga", "Ga", "Ga", "Ga", "Ga", "Ga", "Ga", "P", "P", "P", "P", "P", "P", "P", "P", "Ga", "Ga", "Ga", "Ga", "Ga", "Ga", "Ga", "Ga", "P", "P", "P", "P", "P", "P", "P", "P", "Ga", "Ga", "Ga", "Ga", "Ga", "Ga", "Ga", "Ga", "Ti", "P", "Ga", "Ti", "Ti", "P", "Ti", "Ti", "P", "Ti", "P", "P", "P", "Ti", "Ti", "P", "Ti", "Ti", "Ti", "Ti", "Ti", "P", "Ti", "Ti", "Ti", "Ti", "Ti", "Ti", "Ti", "Ga", "Ga", "Ga", "Ga", "Ga", "Ga", "Ga", "Ti", "Ti", "Ti", "Ti", "Ti", "Ti", "Ti", "Ga", "Ga", "Ga", "Ga", "Ga", "Ga", "Ga", "Ti", "Ti", "Ti", "Ti", "Ti", "Ti", "Ti", "Ti", "Ti", "Ti", "Ti", "Ti", "Ti", "Ti", "Ga", "Ga", "Ga", "Ga", "Ga", "Ga", "Ga", "Ti", "Ti", "Ti", "Ti", "Ti", "Ti", "Ti", "Ti", "Ti", "Ti", "Ti", "Ti", "Ti", "Ti", "Ga", "Ga", "Ga", "Ga", "Ga", "Ga", "Ga", "Ti", "Ti", "Ti", "Ti", "Ti", "Ti", "Ti"], "cartesian_positions_angstrom": [[-2.517, -5.72, -14.283], [-6.3, -12.281, -14.171], [-10.117, -14.484, -14.149], [-10.204, -10.112, -14.136], [-2.445, -1.281, -14.08], [-6.298, -7.912, -14.111], [-6.284, -3.464, -14.052], [-8.867, -8.03, -12.964], [-1.101, -3.276, -12.838], [-3.786, -12.343, -12.933], [-7.566, -14.444, -12.943], [-7.539, -10.132, -12.913], [-7.46, -1.159, -12.82], [-8.911, -12.262, -12.943], [-5.037, -14.516, -12.83], [-5.334, -5.71, -12.877], [-4.982, -10.063, -12.825], [-4.908, -1.339, -12.73], [-7.93, -5.672, -12.708], [-3.713, -7.771, -12.683], [-3.636, -3.706, -12.64], [-2.609, -5.776, -11.784], [-9.912, -14.199, -11.402], [-6.446, -12.159, -11.38], [-2.407, -1.183, -11.3], [-6.377, -7.81, -11.348], [-10.191, -10.402, -11.322], [-6.371, -3.706, -11.288], [-4.055, -8.732, -10.437], [-4.11, -2.666, -10.444], [-7.408, -14.371, -10.485], [-3.886, -12.566, -10.479], [-7.656, -9.8, -10.402], [-7.758, -1.892, -10.373], [-9.282, -7.486, -10.316], [-1.611, -4.149, -10.264], [-7.437, -5.787, -10.21], [-9.556, -13.497, -8.952], [-5.685, -13.42, -8.972], [-3.188, -5.872, -9.001], [-5.791, -9.535, -8.856], [-5.87, -1.978, -8.83], [-1.977, -1.825, -8.749], [-9.699, -9.785, -8.789], [-5.589, -5.775, -8.66], [-1.967, -3.896, -7.607], [-9.676, -7.718, -7.609], [-5.732, -11.514, -7.549], [-9.58, -15.431, -7.543], [-5.684, -15.297, -7.485], [-9.553, -11.666, -7.449], [-5.872, -3.834, -7.404], [-5.889, -7.715, -7.401], [-3.816, 0.008, -6.133], [-7.631, -11.549, -6.106], [-7.819, -7.698, -6.112], [0.081, -0.006, -6.111], [-3.828, -11.567, -6.122], [-3.89, -7.726, -6.141], [-3.875, -3.837, -6.142], [-7.812, -3.864, -6.118], [-7.708, -13.488, -4.769], [-7.708, -9.634, -4.769], [-7.708, -5.781, -4.769], [-3.854, -13.488, -4.769], [-3.854, -9.634, -4.769], [-3.854, -5.781, -4.769], [-3.854, -1.927, -4.769], [-7.708, -1.927, -4.769], [-1.927, -1.927, -3.406], [-5.781, -13.488, -3.406], [-5.781, -9.634, -3.406], [-5.781, -1.927, -3.406], [-9.634, -13.488, -3.406], [-9.634, -9.634, -3.406], [-1.927, -5.781, -3.406], [-5.781, -5.781, -3.406], [-1.927, 0.0, -2.044], [-5.781, -11.561, -2.044], [-5.781, -7.708, -2.044], [-5.781, 0.0, -2.044], [-9.634, -11.561, -2.044], [-1.927, -7.708, -2.044], [-1.927, -3.854, -2.044], [-5.781, -3.854, -2.044], [-7.708, -3.854, -0.681], [-3.854, -15.415, -0.681], [-3.854, -11.561, -0.681], [-3.854, -3.854, -0.681], [-7.708, -15.415, -0.681], [-7.708, -11.561, -0.681], [-7.708, -7.708, -0.681], [-3.854, -7.708, -0.681], [-7.708, -1.927, 0.681], [-3.854, -13.488, 0.681], [-3.854, -9.634, 0.681], [-3.854, -1.927, 0.681], [-7.708, -13.488, 0.681], [-7.708, -9.634, 0.681], [-7.708, -5.781, 0.681], [-3.854, -5.781, 0.681], [-5.781, -5.781, 2.044], [-5.781, -1.927, 2.044], [-9.634, -13.488, 2.044], [-1.927, -5.781, 2.044], [-1.927, -1.927, 2.044], [-5.781, -13.488, 2.044], [-5.781, -9.634, 2.044], [-9.634, -9.634, 2.044], [-5.781, -3.854, 3.406], [-5.781, 0.0, 3.406], [-9.634, -11.561, 3.406], [-1.927, -3.854, 3.406], [-1.927, 0.0, 3.406], [-5.781, -11.561, 3.406], [-5.781, -7.708, 3.406], [-9.634, -7.708, 3.406], [-3.854, -7.708, 4.769], [-3.854, -3.854, 4.769], [-7.708, -15.415, 4.769], [-7.708, -7.708, 4.769], [-7.708, -3.854, 4.769], [-3.854, -15.415, 4.769], [-3.854, -11.561, 4.769], [-7.708, -11.561, 4.769], [-3.872, -5.787, 6.14], [-3.927, -1.92, 6.14], [-7.677, -13.487, 6.184], [-7.761, -5.779, 6.136], [-7.659, -1.94, 6.161], [-3.707, -13.48, 6.114], [-3.848, -9.633, 6.156], [-7.819, -9.638, 6.099], [-1.962, -1.942, 7.362], [-5.638, -13.5, 7.37], [-1.968, -5.778, 7.524], [-5.881, -9.607, 7.339], [-9.654, -9.686, 7.606], [-9.572, -13.412, 7.633], [-5.824, -5.74, 7.446], [-5.774, -1.92, 7.65], [-5.756, -11.532, 8.627], [-9.618, -7.701, 8.968], [-2.015, -3.797, 8.8], [-1.713, -0.05, 8.699], [-5.839, -7.704, 8.737], [-9.508, -11.534, 9.202], [-5.788, -3.952, 8.977], [-9.466, -15.317, 9.117], [-4.052, -10.791, 9.986], [-7.858, -3.466, 10.157], [-7.6, -7.605, 10.281], [-3.95, -8.199, 10.022], [-7.651, -0.93, 10.052], [-7.296, -15.044, 10.161], [-7.198, -12.248, 10.34], [-3.759, -4.07, 10.354], [-3.244, -13.468, 10.722], [-8.367, -5.707, 11.631], [-4.9, -11.84, 12.103], [-9.392, -15.421, 11.888], [-6.024, -4.659, 11.698], [-7.915, -9.286, 12.06], [-2.29, -10.842, 12.09], [-5.153, -9.195, 12.183], [-4.481, -15.299, 12.146], [-2.229, -7.61, 12.104], [-4.982, -2.445, 12.03], [-8.944, -13.072, 12.274], [-4.715, -6.724, 12.114], [-6.529, -13.888, 12.299], [-2.862, -1.194, 12.537], [-1.692, -3.27, 12.314], [-3.38, -4.764, 12.958], [-7.402, -2.147, 12.662], [-7.282, -11.38, 13.207], [-6.997, -7.133, 13.113], [-3.366, -13.512, 13.431], [-3.255, -9.243, 13.654], [-8.72, -9.163, 14.526], [-4.48, -11.125, 14.642], [-8.324, -13.89, 14.562], [-4.382, -7.285, 14.551], [-8.189, -4.617, 14.02], [-4.895, -15.642, 14.638], [-4.813, -2.587, 14.51], [-1.839, -6.683, 14.681], [-5.72, -5.018, 14.539], [-9.602, -11.625, 14.764], [-6.173, -9.193, 14.756], [-10.014, -15.804, 14.649], [-5.838, -13.282, 14.789], [-2.147, -2.628, 14.689], [-3.317, -4.796, 15.878], [-7.279, -2.615, 15.886], [-7.232, -15.888, 15.992], [-3.286, -9.215, 16.185], [-7.16, -6.963, 15.917], [-3.35, -13.575, 16.032], [-7.218, -11.343, 16.033], [-4.644, -2.624, 17.285], [-4.641, -15.798, 17.348], [-8.493, -13.617, 17.339], [-4.609, -6.975, 17.337], [-0.775, -4.8, 17.23], [-4.627, -11.405, 17.417], [-8.434, -9.182, 17.376], [-2.078, -2.584, 17.343], [-9.782, -15.838, 17.319], [-5.945, -13.609, 17.412], [-2.057, -7.014, 17.401], [-5.927, -4.792, 17.286], [-9.766, -11.38, 17.458], [-5.876, -9.186, 17.447], [-3.333, -4.802, 18.676], [-7.208, -2.611, 18.664], [-7.225, -15.828, 18.709], [-3.332, -9.184, 18.809], [-7.184, -6.975, 18.711], [-3.345, -13.609, 18.734], [-7.199, -11.393, 18.764], [-2.067, -2.601, 20.066], [-9.784, -15.813, 20.074], [-5.923, -13.604, 20.112], [-2.047, -6.984, 20.134], [-5.912, -4.797, 20.064], [-9.771, -11.397, 20.144], [-5.911, -9.185, 20.158], [-4.629, -2.598, 20.042], [-4.64, -15.812, 20.077], [-8.487, -13.61, 20.102], [-4.612, -6.988, 20.118], [-0.762, -4.79, 20.056], [-4.626, -11.397, 20.168], [-8.472, -9.188, 20.144], [-3.336, -4.798, 21.446], [-7.188, -2.6, 21.428], [-7.218, -15.812, 21.455], [-3.334, -9.18, 21.535], [-7.184, -6.99, 21.496], [-3.348, -13.611, 21.486], [-7.208, -11.4, 21.492], [-4.609, -2.589, 22.771], [-4.628, -15.81, 22.786], [-8.5, -13.62, 22.863], [-4.606, -6.982, 22.866], [-0.747, -4.795, 22.778], [-4.638, -11.402, 22.913], [-8.477, -9.192, 22.914], [-2.048, -2.597, 22.788], [-9.786, -15.822, 22.83], [-5.932, -13.617, 22.82], [-2.05, -6.985, 22.898], [-5.898, -4.783, 22.837], [-9.786, -11.402, 22.834], [-5.914, -9.19, 22.891]]}, "structure_relaxed_in_r2scan": {"lattice_angstrom": [[-7.707, 0.0, 0.0], [-3.854, -15.415, 0.0], [2.981, -5.748, 38.527]], "species": ["Ti", "Ti", "Ti", "Ti", "Ti", "Ti", "Ti", "Ga", "Ga", "Ti", "Ti", "Ti", "Ti", "Ga", "Ga", "Ga", "Ga", "Ga", "Ti", "Ti", "Ti", "P", "Ti", "Ti", "Ti", "Ti", "Ti", "Ti", "P", "P", "P", "P", "P", "P", "Ti", "Ti", "P", "Ga", "Ga", "Ga", "Ga", "Ga", "Ga", "Ga", "Ga", "P", "P", "P", "P", "P", "P", "P", "P", "Ga", "Ga", "Ga", "Ga", "Ga", "Ga", "Ga", "Ga", "P", "P", "P", "P", "P", "P", "P", "P", "Ga", "Ga", "Ga", "Ga", "Ga", "Ga", "Ga", "Ga", "P", "P", "P", "P", "P", "P", "P", "P", "Ga", "Ga", "Ga", "Ga", "Ga", "Ga", "Ga", "Ga", "P", "P", "P", "P", "P", "P", "P", "P", "Ga", "Ga", "Ga", "Ga", "Ga", "Ga", "Ga", "Ga", "P", "P", "P", "P", "P", "P", "P", "P", "Ga", "Ga", "Ga", "Ga", "Ga", "Ga", "Ga", "Ga", "P", "P", "P", "P", "P", "P", "P", "P", "Ga", "Ga", "Ga", "Ga", "Ga", "Ga", "Ga", "Ga", "P", "P", "P", "P", "P", "P", "P", "P", "Ga", "Ga", "Ga", "Ga", "Ga", "Ga", "Ga", "Ga", "Ti", "P", "Ga", "Ti", "Ti", "P", "Ti", "Ti", "P", "Ti", "P", "P", "P", "Ti", "Ti", "P", "Ti", "Ti", "Ti", "Ti", "Ti", "P", "Ti", "Ti", "Ti", "Ti", "Ti", "Ti", "Ti", "Ga", "Ga", "Ga", "Ga", "Ga", "Ga", "Ga", "Ti", "Ti", "Ti", "Ti", "Ti", "Ti", "Ti", "Ga", "Ga", "Ga", "Ga", "Ga", "Ga", "Ga", "Ti", "Ti", "Ti", "Ti", "Ti", "Ti", "Ti", "Ti", "Ti", "Ti", "Ti", "Ti", "Ti", "Ti", "Ga", "Ga", "Ga", "Ga", "Ga", "Ga", "Ga", "Ti", "Ti", "Ti", "Ti", "Ti", "Ti", "Ti", "Ti", "Ti", "Ti", "Ti", "Ti", "Ti", "Ti", "Ga", "Ga", "Ga", "Ga", "Ga", "Ga", "Ga", "Ti", "Ti", "Ti", "Ti", "Ti", "Ti", "Ti"], "cartesian_positions_angstrom": [[-2.482, -5.692, -14.331], [-6.251, -12.263, -14.23], [-10.096, -14.488, -14.169], [-10.186, -10.094, -14.193], [-2.432, -1.262, -14.148], [-6.282, -7.904, -14.189], [-6.284, -3.457, -14.147], [-8.864, -8.029, -12.993], [-1.127, -3.32, -12.901], [-3.734, -12.328, -12.921], [-7.503, -14.417, -12.922], [-7.502, -10.114, -12.957], [-7.442, -1.23, -12.869], [-8.869, -12.247, -12.963], [-4.966, -14.534, -12.89], [-5.306, -5.698, -12.925], [-4.941, -10.058, -12.899], [-4.878, -1.289, -12.825], [-7.87, -5.69, -12.713], [-3.712, -7.773, -12.637], [-3.682, -3.649, -12.59], [-2.554, -5.743, -11.856], [-9.895, -14.245, -11.434], [-6.305, -12.23, -11.399], [-2.396, -1.194, -11.354], [-6.393, -7.811, -11.41], [-10.144, -10.212, -11.43], [-6.376, -3.667, -11.329], [-4.043, -8.551, -10.364], [-4.007, -2.849, -10.328], [-7.399, -14.401, -10.464], [-3.875, -12.587, -10.501], [-7.631, -9.82, -10.474], [-7.747, -1.853, -10.45], [-9.284, -7.42, -10.348], [-1.612, -4.136, -10.301], [-7.391, -5.758, -10.219], [-9.552, -13.557, -8.95], [-5.706, -13.404, -8.952], [-3.146, -5.833, -8.939], [-5.787, -9.492, -8.901], [-5.824, -2.036, -8.874], [-2.038, -1.779, -8.784], [-9.738, -9.803, -8.844], [-5.562, -5.776, -8.651], [-1.963, -3.854, -7.603], [-9.679, -7.735, -7.616], [-5.738, -11.486, -7.556], [-9.589, -15.473, -7.54], [-5.688, -15.285, -7.474], [-9.565, -11.682, -7.478], [-5.873, -3.837, -7.382], [-5.89, -7.715, -7.38], [-3.818, 0.008, -6.142], [-7.642, -11.548, -6.129], [-7.825, -7.704, -6.124], [0.075, -0.012, -6.118], [-3.829, -11.568, -6.143], [-3.882, -7.728, -6.156], [-3.871, -3.835, -6.153], [-7.812, -3.857, -6.125], [-7.708, -13.488, -4.769], [-7.708, -9.634, -4.769], [-7.708, -5.781, -4.769], [-3.854, -13.488, -4.769], [-3.854, -9.634, -4.769], [-3.854, -5.781, -4.769], [-3.854, -1.927, -4.769], [-7.708, -1.927, -4.769], [-1.927, -1.927, -3.406], [-5.781, -13.488, -3.406], [-5.781, -9.634, -3.406], [-5.781, -1.927, -3.406], [-9.634, -13.488, -3.406], [-9.634, -9.634, -3.406], [-1.927, -5.781, -3.406], [-5.781, -5.781, -3.406], [-1.927, 0.0, -2.044], [-5.781, -11.561, -2.044], [-5.781, -7.708, -2.044], [-5.781, 0.0, -2.044], [-9.634, -11.561, -2.044], [-1.927, -7.708, -2.044], [-1.927, -3.854, -2.044], [-5.781, -3.854, -2.044], [-7.708, -3.854, -0.681], [-3.854, -15.415, -0.681], [-3.854, -11.561, -0.681], [-3.854, -3.854, -0.681], [-7.708, -15.415, -0.681], [-7.708, -11.561, -0.681], [-7.708, -7.708, -0.681], [-3.854, -7.708, -0.681], [-7.708, -1.927, 0.681], [-3.854, -13.488, 0.681], [-3.854, -9.634, 0.681], [-3.854, -1.927, 0.681], [-7.708, -13.488, 0.681], [-7.708, -9.634, 0.681], [-7.708, -5.781, 0.681], [-3.854, -5.781, 0.681], [-5.781, -5.781, 2.044], [-5.781, -1.927, 2.044], [-9.634, -13.488, 2.044], [-1.927, -5.781, 2.044], [-1.927, -1.927, 2.044], [-5.781, -13.488, 2.044], [-5.781, -9.634, 2.044], [-9.634, -9.634, 2.044], [-5.781, -3.854, 3.406], [-5.781, 0.0, 3.406], [-9.634, -11.561, 3.406], [-1.927, -3.854, 3.406], [-1.927, 0.0, 3.406], [-5.781, -11.561, 3.406], [-5.781, -7.708, 3.406], [-9.634, -7.708, 3.406], [-3.854, -7.708, 4.769], [-3.854, -3.854, 4.769], [-7.708, -15.415, 4.769], [-7.708, -7.708, 4.769], [-7.708, -3.854, 4.769], [-3.854, -15.415, 4.769], [-3.854, -11.561, 4.769], [-7.708, -11.561, 4.769], [-3.871, -5.782, 6.15], [-3.918, -1.927, 6.124], [-7.7, -13.485, 6.16], [-7.757, -5.78, 6.136], [-7.659, -1.936, 6.16], [-3.734, -13.483, 6.119], [-3.842, -9.634, 6.157], [-7.803, -9.632, 6.097], [-1.968, -1.95, 7.375], [-5.68, -13.473, 7.373], [-1.96, -5.787, 7.546], [-5.872, -9.587, 7.361], [-9.634, -9.691, 7.612], [-9.594, -13.433, 7.644], [-5.83, -5.753, 7.471], [-5.757, -1.928, 7.65], [-5.78, -11.516, 8.642], [-9.624, -7.719, 8.96], [-2.009, -3.803, 8.831], [-1.754, -0.022, 8.672], [-5.828, -7.704, 8.779], [-9.499, -11.555, 9.183], [-5.787, -3.944, 8.974], [-9.462, -15.348, 9.098], [-4.027, -10.886, 9.992], [-7.837, -3.321, 10.145], [-7.615, -7.674, 10.314], [-3.943, -8.271, 10.053], [-7.69, -0.866, 10.021], [-7.291, -15.065, 10.192], [-7.134, -12.264, 10.415], [-3.781, -4.093, 10.368], [-3.17, -13.566, 10.77], [-8.413, -5.762, 11.674], [-4.803, -11.872, 12.119], [-9.307, -15.471, 11.97], [-6.103, -4.662, 11.73], [-7.89, -9.342, 12.078], [-2.242, -10.869, 12.122], [-5.056, -9.248, 12.217], [-4.389, -15.389, 12.183], [-2.222, -7.645, 12.167], [-4.935, -2.49, 12.096], [-8.874, -13.105, 12.304], [-4.736, -6.711, 12.197], [-6.414, -13.956, 12.336], [-2.777, -1.256, 12.574], [-1.579, -3.369, 12.388], [-3.386, -4.775, 12.983], [-7.322, -2.22, 12.908], [-7.175, -11.412, 13.238], [-7.005, -7.156, 13.18], [-3.328, -13.558, 13.469], [-3.188, -9.258, 13.694], [-8.649, -9.239, 14.525], [-4.403, -11.14, 14.644], [-8.238, -13.987, 14.515], [-4.408, -7.31, 14.582], [-8.232, -4.73, 14.126], [-4.889, -15.658, 14.664], [-4.744, -2.56, 14.556], [-1.855, -6.802, 14.767], [-5.721, -5.001, 14.585], [-9.532, -11.706, 14.792], [-6.122, -9.248, 14.798], [-10.0, -15.814, 14.73], [-5.778, -13.284, 14.83], [-2.075, -2.662, 14.75], [-3.308, -4.815, 15.906], [-7.22, -2.644, 15.953], [-7.189, -15.889, 16.09], [-3.249, -9.212, 16.229], [-7.117, -6.98, 15.957], [-3.306, -13.614, 16.087], [-7.18, -11.379, 16.097], [-4.614, -2.648, 17.351], [-4.592, -15.831, 17.396], [-8.455, -13.623, 17.381], [-4.574, -6.996, 17.392], [-0.742, -4.813, 17.288], [-4.593, -11.433, 17.453], [-8.393, -9.202, 17.416], [-2.048, -2.616, 17.429], [-9.728, -15.854, 17.411], [-5.897, -13.647, 17.472], [-2.01, -7.023, 17.452], [-5.89, -4.821, 17.369], [-9.728, -11.392, 17.515], [-5.832, -9.205, 17.484], [-3.296, -4.824, 18.752], [-7.172, -2.641, 18.727], [-7.193, -15.846, 18.753], [-3.298, -9.208, 18.83], [-7.156, -6.984, 18.793], [-3.306, -13.627, 18.804], [-7.15, -11.418, 18.795], [-2.037, -2.626, 20.152], [-9.746, -15.83, 20.148], [-5.885, -13.628, 20.179], [-2.006, -7.013, 20.188], [-5.877, -4.822, 20.151], [-9.743, -11.426, 20.209], [-5.882, -9.204, 20.209], [-4.598, -2.62, 20.114], [-4.604, -15.842, 20.123], [-8.443, -13.634, 20.167], [-4.569, -7.011, 20.153], [-0.729, -4.81, 20.126], [-4.605, -11.414, 20.214], [-8.441, -9.222, 20.185], [-3.308, -4.829, 21.508], [-7.15, -2.615, 21.512], [-7.169, -15.828, 21.53], [-3.304, -9.207, 21.584], [-7.148, -7.019, 21.546], [-3.322, -13.638, 21.536], [-7.184, -11.414, 21.589], [-4.57, -2.606, 22.87], [-4.603, -15.84, 22.86], [-8.462, -13.642, 22.969], [-4.585, -7.015, 22.922], [-0.703, -4.818, 22.879], [-4.598, -11.427, 22.992], [-8.453, -9.204, 23.012], [-2.01, -2.63, 22.88], [-9.756, -15.84, 22.873], [-5.89, -13.633, 22.887], [-2.032, -6.998, 22.932], [-5.847, -4.804, 22.922], [-9.748, -11.424, 22.898], [-5.881, -9.219, 22.946]]}}, {"contact_face": "(0001)", "contact_strains_percent": [2.7, -1.2], "area_angstrom2": 89.1, "formula": "Ga74P54Ti60", "electron_barrier_eV": 1.19, "hole_barrier_eV": 1.04, "interface_energy_J_per_m2": 0.1, "rough_electron_barriers_at_the_semiconductors_upper_and_lower_faces_from_the_field_in_its_middle_eV": [1.43, 0.95], "depth_of_the_deepest_atom_whose_bonding_differs_from_the_bulks_angstrom": 4.0, "k_mesh": [4, 2, 1], "largest_force_eV_per_angstrom": 0.046, "relaxation_settled": true, "thickest_mixed_layer_angstrom": 1.5, "contact_atoms": 86, "contact_atoms_over_3.6_angstrom_from_the_semiconductors": 50, "structure_from_the_learned_potential": {"lattice_angstrom": [[-7.707, 0.0, 0.0], [-3.854, -11.561, 0.0], [-1.632, -3.844, 38.329]], "species": ["Ti", "Ti", "Ti", "Ti", "Ti", "Ti", "Ti", "Ga", "Ga", "Ga", "Ti", "Ga", "Ga", "Ti", "Ti", "P", "Ti", "Ti", "Ti", "Ti", "P", "P", "P", "P", "Ti", "Ti", "P", "Ga", "Ga", "Ga", "Ga", "Ga", "Ga", "P", "P", "P", "P", "P", "P", "Ga", "Ga", "Ga", "Ga", "Ga", "Ga", "P", "P", "P", "P", "P", "P", "Ga", "Ga", "Ga", "Ga", "Ga", "Ga", "P", "P", "P", "P", "P", "P", "Ga", "Ga", "Ga", "Ga", "Ga", "Ga", "P", "P", "P", "P", "P", "P", "Ga", "Ga", "Ga", "Ga", "Ga", "Ga", "P", "P", "P", "P", "P", "P", "Ga", "Ga", "Ga", "Ga", "Ga", "Ga", "P", "P", "P", "P", "P", "P", "Ga", "Ga", "Ga", "Ga", "Ga", "Ga", "P", "P", "P", "P", "P", "P", "Ga", "Ga", "Ga", "Ga", "Ga", "Ga", "P", "P", "Ti", "Ti", "Ti", "Ti", "P", "P", "P", "P", "Ga", "Ti", "Ti", "Ti", "Ti", "Ti", "Ti", "Ga", "Ti", "Ti", "Ti", "Ga", "Ga", "Ga", "Ga", "Ti", "Ti", "Ti", "Ti", "Ti", "Ti", "Ti", "Ti", "Ti", "Ti", "Ti", "Ga", "Ga", "Ga", "Ga", "Ga", "Ti", "Ti", "Ti", "Ti", "Ti", "Ga", "Ga", "Ga", "Ga", "Ga", "Ti", "Ti", "Ti", "Ti", "Ti", "Ti", "Ti", "Ti", "Ti", "Ti", "Ti", "Ti", "Ti", "Ti", "Ti", "Ga", "Ga", "Ga", "Ga", "Ga"], "cartesian_positions_angstrom": [[-2.388, -1.935, -14.27], [-6.139, -8.881, -14.026], [-9.986, -6.553, -14.018], [-9.985, -11.172, -14.01], [-6.126, -4.25, -14.011], [-7.362, -6.627, -12.818], [-3.521, -8.793, -12.815], [-4.794, -11.01, -12.848], [-8.647, -4.413, -12.844], [-5.166, -1.929, -12.833], [-7.853, -1.932, -12.684], [-8.645, -8.912, -12.678], [-4.784, -6.501, -12.668], [-7.373, -11.344, -12.625], [-3.516, -4.076, -12.62], [-2.624, -1.927, -11.782], [-6.077, -8.917, -11.366], [-9.924, -6.516, -11.367], [-6.26, -3.992, -11.292], [-10.115, -11.43, -11.29], [-4.014, -5.181, -10.442], [-7.876, -10.244, -10.446], [-7.643, -5.81, -10.396], [-3.786, -9.602, -10.391], [-1.494, -3.549, -10.313], [-1.495, -0.307, -10.311], [-7.326, -1.928, -10.213], [-3.084, -1.929, -8.97], [-9.663, -9.692, -8.835], [-5.811, -5.724, -8.838], [-1.971, -5.816, -8.805], [-5.814, -9.599, -8.802], [-5.492, -1.926, -8.662], [-1.939, -3.799, -7.598], [-1.937, -0.056, -7.597], [-5.719, -7.667, -7.514], [-9.573, -7.748, -7.515], [-9.692, -11.545, -7.41], [-5.839, -3.872, -7.412], [-7.658, -7.701, -6.111], [-7.778, -3.842, -6.116], [-3.805, -7.712, -6.111], [-3.859, -3.869, -6.136], [-3.859, 0.016, -6.136], [-7.777, -0.011, -6.115], [-7.708, -5.781, -4.769], [-7.708, -1.927, -4.769], [-3.854, -5.781, -4.769], [-3.854, -1.927, -4.769], [-7.708, -9.634, -4.769], [-3.854, -9.634, -4.769], [-5.781, -9.634, -3.406], [-5.781, -5.781, -3.406], [-9.634, -9.634, -3.406], [-1.927, -5.781, -3.406], [-1.927, -1.927, -3.406], [-5.781, -1.927, -3.406], [-5.781, -7.708, -2.044], [-5.781, -3.854, -2.044], [-9.634, -7.708, -2.044], [-1.927, -3.854, -2.044], [-1.927, 0.0, -2.044], [-5.781, 0.0, -2.044], [-3.854, -11.561, -0.681], [-3.854, -7.708, -0.681], [-7.708, -11.561, -0.681], [-7.708, -7.708, -0.681], [-7.708, -3.854, -0.681], [-3.854, -3.854, -0.681], [-3.854, -9.634, 0.681], [-3.854, -5.781, 0.681], [-7.708, -9.634, 0.681], [-7.708, -5.781, 0.681], [-7.708, -1.927, 0.681], [-3.854, -1.927, 0.681], [-5.781, -1.927, 2.044], [-9.634, -9.634, 2.044], [-1.927, -1.927, 2.044], [-5.781, -9.634, 2.044], [-5.781, -5.781, 2.044], [-9.634, -5.781, 2.044], [-5.781, 0.0, 3.406], [-9.634, -7.708, 3.406], [-1.927, 0.0, 3.406], [-5.781, -7.708, 3.406], [-5.781, -3.854, 3.406], [-1.927, -3.854, 3.406], [-3.854, -3.854, 4.769], [-7.708, -11.561, 4.769], [-7.708, -3.854, 4.769], [-3.854, -11.561, 4.769], [-3.854, -7.708, 4.769], [-7.708, -7.708, 4.769], [-3.805, -1.936, 6.111], [-7.712, -9.62, 6.144], [-7.709, -1.939, 6.134], [-3.83, -9.617, 6.091], [-3.82, -5.787, 6.193], [-7.804, -5.794, 6.132], [-5.859, -5.802, 7.393], [-5.73, -1.89, 7.422], [-5.73, -9.666, 7.436], [-9.663, -9.557, 7.502], [-1.923, -1.983, 7.539], [-9.616, -5.797, 7.697], [-9.738, -11.51, 8.739], [-5.781, -3.862, 8.691], [-5.799, -7.731, 8.748], [-1.948, -0.004, 8.817], [-1.827, -3.828, 9.097], [-9.624, -7.77, 9.124], [-7.835, -11.295, 10.072], [-7.777, -0.486, 10.123], [-3.993, -4.441, 10.101], [-4.041, -7.063, 10.14], [-7.485, -7.914, 10.36], [-7.393, -3.578, 10.375], [-4.276, -1.99, 10.997], [-6.502, -5.728, 11.39], [-2.133, -3.166, 11.78], [-9.863, -8.264, 11.955], [-6.745, -1.569, 12.238], [-6.828, -9.973, 12.196], [-4.878, -8.418, 12.29], [-1.52, -0.608, 12.388], [-9.267, -10.76, 12.351], [-9.464, -5.79, 12.307], [-4.944, -3.544, 12.565], [-4.271, -6.005, 12.731], [-7.392, -7.288, 12.949], [-7.565, -4.235, 13.05], [-3.826, -10.422, 13.24], [-3.843, -1.072, 13.234], [-0.892, -1.648, 14.543], [-2.925, -3.45, 14.59], [-8.588, -9.787, 14.518], [-5.484, -8.326, 14.779], [-9.215, -5.842, 14.767], [-6.188, -10.857, 14.737], [-10.566, -8.089, 14.724], [-6.164, -0.569, 14.762], [-6.432, -5.763, 14.896], [-5.644, -3.102, 14.954], [-3.892, -10.371, 16.065], [-7.786, -7.931, 16.257], [-3.997, -5.782, 16.042], [-7.868, -3.658, 16.234], [-3.85, -1.134, 16.048], [-10.354, -8.084, 17.417], [-6.497, -5.786, 17.548], [-2.676, -3.476, 17.351], [-6.482, -1.212, 17.418], [-6.475, -10.361, 17.43], [-5.219, -8.086, 17.479], [-9.145, -5.78, 17.498], [-5.24, -3.491, 17.541], [-1.362, -1.167, 17.352], [-9.063, -10.396, 17.329], [-3.896, -10.427, 18.77], [-7.798, -8.089, 18.83], [-3.942, -5.778, 18.82], [-7.82, -3.477, 18.83], [-3.904, -1.136, 18.768], [-10.343, -8.101, 20.146], [-6.493, -5.78, 20.191], [-2.646, -3.458, 20.127], [-6.47, -1.145, 20.157], [-6.467, -10.411, 20.161], [-5.233, -8.096, 20.187], [-9.09, -5.779, 20.214], [-5.243, -3.46, 20.213], [-1.362, -1.158, 20.14], [-9.065, -10.401, 20.134], [-3.922, -10.41, 21.512], [-7.787, -8.107, 21.538], [-3.938, -5.782, 21.498], [-7.799, -3.454, 21.536], [-3.922, -1.146, 21.511], [-10.346, -8.1, 22.847], [-6.512, -5.779, 22.824], [-2.645, -3.461, 22.84], [-6.48, -1.157, 22.902], [-6.477, -10.403, 22.908], [-5.24, -8.096, 22.91], [-9.102, -5.779, 22.92], [-5.246, -3.462, 22.916], [-1.365, -1.145, 22.845], [-9.07, -10.416, 22.841]]}, "structure_relaxed_in_r2scan": {"lattice_angstrom": [[-7.707, 0.0, 0.0], [-3.854, -11.561, 0.0], [-1.659, -3.856, 38.462]], "species": ["Ti", "Ti", "Ti", "Ti", "Ti", "Ti", "Ti", "Ga", "Ga", "Ga", "Ti", "Ga", "Ga", "Ti", "Ti", "P", "Ti", "Ti", "Ti", "Ti", "P", "P", "P", "P", "Ti", "Ti", "P", "Ga", "Ga", "Ga", "Ga", "Ga", "Ga", "P", "P", "P", "P", "P", "P", "Ga", "Ga", "Ga", "Ga", "Ga", "Ga", "P", "P", "P", "P", "P", "P", "Ga", "Ga", "Ga", "Ga", "Ga", "Ga", "P", "P", "P", "P", "P", "P", "Ga", "Ga", "Ga", "Ga", "Ga", "Ga", "P", "P", "P", "P", "P", "P", "Ga", "Ga", "Ga", "Ga", "Ga", "Ga", "P", "P", "P", "P", "P", "P", "Ga", "Ga", "Ga", "Ga", "Ga", "Ga", "P", "P", "P", "P", "P", "P", "Ga", "Ga", "Ga", "Ga", "Ga", "Ga", "P", "P", "P", "P", "P", "P", "Ga", "Ga", "Ga", "Ga", "Ga", "Ga", "P", "P", "Ti", "Ti", "Ti", "Ti", "P", "P", "P", "P", "Ga", "Ti", "Ti", "Ti", "Ti", "Ti", "Ti", "Ga", "Ti", "Ti", "Ti", "Ga", "Ga", "Ga", "Ga", "Ti", "Ti", "Ti", "Ti", "Ti", "Ti", "Ti", "Ti", "Ti", "Ti", "Ti", "Ga", "Ga", "Ga", "Ga", "Ga", "Ti", "Ti", "Ti", "Ti", "Ti", "Ga", "Ga", "Ga", "Ga", "Ga", "Ti", "Ti", "Ti", "Ti", "Ti", "Ti", "Ti", "Ti", "Ti", "Ti", "Ti", "Ti", "Ti", "Ti", "Ti", "Ga", "Ga", "Ga", "Ga", "Ga"], "cartesian_positions_angstrom": [[-2.363, -1.929, -14.316], [-6.126, -8.877, -14.058], [-9.976, -6.533, -14.065], [-9.988, -11.165, -14.109], [-6.135, -4.249, -14.11], [-7.331, -6.615, -12.821], [-3.475, -8.801, -12.819], [-4.786, -11.018, -12.882], [-8.64, -4.395, -12.877], [-5.16, -1.927, -12.887], [-7.795, -1.924, -12.705], [-8.602, -8.903, -12.731], [-4.749, -6.513, -12.734], [-7.386, -11.326, -12.614], [-3.534, -4.09, -12.617], [-2.553, -1.928, -11.862], [-6.069, -8.964, -11.402], [-9.927, -6.451, -11.399], [-6.25, -3.989, -11.307], [-10.103, -11.43, -11.306], [-3.912, -4.889, -10.349], [-7.762, -10.52, -10.346], [-7.66, -5.759, -10.493], [-3.799, -9.654, -10.487], [-1.521, -3.541, -10.336], [-1.519, -0.314, -10.336], [-7.314, -1.928, -10.218], [-3.072, -1.927, -8.919], [-9.63, -9.776, -8.904], [-5.779, -5.637, -8.906], [-1.984, -5.849, -8.816], [-5.834, -9.566, -8.817], [-5.49, -1.927, -8.651], [-1.928, -3.83, -7.593], [-1.926, -0.023, -7.593], [-5.745, -7.611, -7.556], [-9.598, -7.803, -7.553], [-9.688, -11.552, -7.38], [-5.836, -3.864, -7.38], [-7.679, -7.698, -6.139], [-7.776, -3.847, -6.117], [-3.826, -7.717, -6.139], [-3.848, -3.87, -6.14], [-3.846, 0.016, -6.14], [-7.775, -0.007, -6.117], [-7.708, -5.781, -4.769], [-7.708, -1.927, -4.769], [-3.854, -5.781, -4.769], [-3.854, -1.927, -4.769], [-7.708, -9.634, -4.769], [-3.854, -9.634, -4.769], [-5.781, -9.634, -3.406], [-5.781, -5.781, -3.406], [-9.634, -9.634, -3.406], [-1.927, -5.781, -3.406], [-1.927, -1.927, -3.406], [-5.781, -1.927, -3.406], [-5.781, -7.708, -2.044], [-5.781, -3.854, -2.044], [-9.634, -7.708, -2.044], [-1.927, -3.854, -2.044], [-1.927, 0.0, -2.044], [-5.781, 0.0, -2.044], [-3.854, -11.561, -0.681], [-3.854, -7.708, -0.681], [-7.708, -11.561, -0.681], [-7.708, -7.708, -0.681], [-7.708, -3.854, -0.681], [-3.854, -3.854, -0.681], [-3.854, -9.634, 0.681], [-3.854, -5.781, 0.681], [-7.708, -9.634, 0.681], [-7.708, -5.781, 0.681], [-7.708, -1.927, 0.681], [-3.854, -1.927, 0.681], [-5.781, -1.927, 2.044], [-9.634, -9.634, 2.044], [-1.927, -1.927, 2.044], [-5.781, -9.634, 2.044], [-5.781, -5.781, 2.044], [-9.634, -5.781, 2.044], [-5.781, 0.0, 3.406], [-9.634, -7.708, 3.406], [-1.927, 0.0, 3.406], [-5.781, -7.708, 3.406], [-5.781, -3.854, 3.406], [-1.927, -3.854, 3.406], [-3.854, -3.854, 4.769], [-7.708, -11.561, 4.769], [-7.708, -3.854, 4.769], [-3.854, -11.561, 4.769], [-3.854, -7.708, 4.769], [-7.708, -7.708, 4.769], [-3.802, -1.937, 6.11], [-7.694, -9.612, 6.14], [-7.696, -1.943, 6.138], [-3.827, -9.616, 6.091], [-3.842, -5.787, 6.189], [-7.791, -5.793, 6.128], [-5.869, -5.806, 7.437], [-5.716, -1.91, 7.443], [-5.716, -9.65, 7.459], [-9.653, -9.544, 7.488], [-1.919, -1.98, 7.538], [-9.623, -5.802, 7.666], [-9.621, -11.49, 8.715], [-5.809, -3.867, 8.758], [-5.825, -7.733, 8.81], [-1.861, -0.007, 8.807], [-1.852, -3.85, 9.056], [-9.672, -7.758, 9.103], [-7.722, -11.26, 10.077], [-7.633, -0.513, 10.061], [-3.967, -4.364, 10.145], [-4.049, -7.038, 10.196], [-7.581, -7.967, 10.388], [-7.479, -3.57, 10.415], [-4.262, -1.932, 11.032], [-6.559, -5.76, 11.433], [-2.173, -3.129, 11.946], [-9.937, -8.297, 12.112], [-6.843, -1.58, 12.283], [-6.873, -9.98, 12.262], [-4.922, -8.437, 12.362], [-1.569, -0.642, 12.424], [-9.328, -10.738, 12.382], [-9.513, -5.778, 12.403], [-5.041, -3.52, 12.529], [-4.332, -5.981, 12.744], [-7.432, -7.316, 13.024], [-7.583, -4.235, 13.105], [-3.892, -10.463, 13.346], [-3.927, -1.059, 13.319], [-0.992, -1.632, 14.604], [-2.947, -3.444, 14.651], [-8.687, -9.862, 14.589], [-5.476, -8.327, 14.808], [-9.247, -5.785, 14.838], [-6.245, -10.854, 14.823], [-10.566, -8.089, 14.829], [-6.244, -0.634, 14.835], [-6.462, -5.772, 14.948], [-5.589, -3.147, 14.982], [-3.906, -10.342, 16.154], [-7.801, -7.962, 16.305], [-4.029, -5.779, 16.15], [-7.841, -3.601, 16.305], [-3.887, -1.164, 16.126], [-10.369, -8.07, 17.515], [-6.52, -5.783, 17.621], [-2.676, -3.485, 17.428], [-6.504, -1.198, 17.498], [-6.506, -10.364, 17.506], [-5.247, -8.087, 17.543], [-9.147, -5.776, 17.556], [-5.258, -3.476, 17.598], [-1.389, -1.154, 17.425], [-9.1, -10.404, 17.418], [-3.926, -10.419, 18.861], [-7.83, -8.112, 18.857], [-3.966, -5.775, 18.855], [-7.854, -3.458, 18.858], [-3.916, -1.14, 18.864], [-10.375, -8.104, 20.231], [-6.523, -5.785, 20.27], [-2.674, -3.454, 20.204], [-6.474, -1.134, 20.234], [-6.473, -10.427, 20.239], [-5.267, -8.104, 20.261], [-9.132, -5.78, 20.264], [-5.273, -3.461, 20.283], [-1.358, -1.171, 20.219], [-9.068, -10.389, 20.216], [-3.934, -10.413, 21.584], [-7.815, -8.109, 21.638], [-3.96, -5.78, 21.604], [-7.818, -3.459, 21.631], [-3.935, -1.145, 21.57], [-10.37, -8.091, 22.926], [-6.526, -5.782, 22.895], [-2.665, -3.467, 22.915], [-6.488, -1.156, 22.969], [-6.491, -10.408, 22.968], [-5.261, -8.099, 23.014], [-9.116, -5.779, 22.997], [-5.262, -3.466, 23.024], [-1.38, -1.157, 22.943], [-9.09, -10.406, 22.942]]}}, {"contact_face": "(0001)", "contact_strains_percent": [3.6, -4.7], "area_angstrom2": 104.0, "formula": "Ga87P62Ti79", "electron_barrier_eV": 1.02, "hole_barrier_eV": 1.22, "interface_energy_J_per_m2": 0.04, "rough_electron_barriers_at_the_semiconductors_upper_and_lower_faces_from_the_field_in_its_middle_eV": [1.07, 0.96], "depth_of_the_deepest_atom_whose_bonding_differs_from_the_bulks_angstrom": 4.0, "k_mesh": [4, 2, 1], "largest_force_eV_per_angstrom": 0.083, "relaxation_settled": true, "thickest_mixed_layer_angstrom": 3.6, "contact_atoms": 110, "contact_atoms_over_3.6_angstrom_from_the_semiconductors": 60, "structure_from_the_learned_potential": {"lattice_angstrom": [[3.854, 7.707, 0.0], [-11.561, 3.854, 0.0], [4.001, 1.062, 39.181]], "species": ["Ga", "Ga", "Ga", "Ga", "Ga", "Ti", "Ti", "Ga", "Ti", "Ti", "Ti", "Ti", "Ti", "Ti", "Ti", "Ti", "Ti", "Ti", "P", "P", "P", "P", "P", "P", "Ti", "Ti", "Ti", "Ti", "Ti", "Ga", "Ga", "Ga", "Ti", "Ga", "Ga", "Ga", "P", "P", "P", "Ga", "P", "P", "P", "P", "Ga", "Ga", "Ga", "Ga", "Ga", "Ga", "Ga", "P", "P", "P", "P", "P", "P", "P", "Ga", "Ga", "Ga", "Ga", "Ga", "Ga", "Ga", "P", "P", "P", "P", "P", "P", "P", "Ga", "Ga", "Ga", "Ga", "Ga", "Ga", "Ga", "P", "P", "P", "P", "P", "P", "P", "Ga", "Ga", "Ga", "Ga", "Ga", "Ga", "Ga", "P", "P", "P", "P", "P", "P", "P", "Ga", "Ga", "Ga", "Ga", "Ga", "Ga", "Ga", "P", "P", "P", "P", "P", "P", "P", "Ga", "Ga", "Ga", "Ga", "Ga", "Ga", "Ga", "P", "P", "P", "P", "P", "P", "P", "Ga", "Ga", "Ga", "Ga", "Ga", "Ga", "Ga", "Ti", "Ti", "P", "P", "Ti", "Ti", "Ti", "Ga", "P", "Ti", "P", "Ti", "Ti", "P", "P", "Ti", "Ti", "Ti", "Ti", "Ti", "P", "Ti", "Ti", "Ti", "Ti", "Ga", "Ga", "Ga", "Ti", "Ga", "Ti", "Ga", "Ga", "Ti", "Ti", "Ti", "Ti", "Ti", "Ti", "Ga", "Ga", "Ga", "Ga", "Ga", "Ga", "Ti", "Ti", "Ti", "Ti", "Ti", "Ti", "Ti", "Ti", "Ti", "Ti", "Ti", "Ti", "Ga", "Ga", "Ga", "Ga", "Ga", "Ga", "Ti", "Ti", "Ti", "Ti", "Ti", "Ti", "Ti", "Ti", "Ti", "Ti", "Ti", "Ti", "Ga", "Ga", "Ga", "Ga", "Ga", "Ga", "Ti", "Ti", "Ti", "Ti", "Ti", "Ti", "Ti", "Ti", "Ti", "Ti", "Ti", "Ti"], "cartesian_positions_angstrom": [[1.507, 4.009, -13.15], [-0.885, 7.839, -13.208], [-7.486, 4.016, -13.173], [-5.379, 7.75, -12.987], [3.608, 7.84, -13.033], [-5.783, 10.251, -13.139], [-5.196, 2.673, -13.123], [-2.949, 4.013, -13.065], [-7.693, 6.674, -13.14], [1.38, 6.641, -13.114], [-3.043, 6.562, -13.03], [-0.63, 2.635, -12.923], [-0.743, 5.284, -11.811], [-9.57, 5.036, -11.666], [-8.219, 9.24, -11.53], [-2.904, 1.593, -11.5], [-5.638, 5.335, -11.527], [-3.735, 9.635, -11.215], [-5.042, 2.853, -10.703], [-6.232, 10.508, -10.685], [-3.865, 7.169, -10.795], [-7.925, 6.57, -10.681], [1.045, 6.686, -10.624], [-1.088, 3.147, -10.5], [1.268, 3.7, -10.388], [-1.38, 7.788, -10.56], [-0.642, 0.599, -10.293], [-6.144, 8.022, -10.26], [-3.117, 4.764, -10.266], [2.656, 5.714, -8.95], [-9.916, 5.431, -8.932], [-2.773, 1.779, -8.811], [-0.52, 5.292, -9.017], [-5.373, 5.632, -8.856], [-2.423, 9.776, -8.718], [-4.943, 9.787, -8.645], [-0.978, 7.9, -8.115], [2.352, 7.666, -7.629], [1.655, 3.813, -7.738], [-2.905, 6.393, -8.179], [-5.96, 7.759, -7.68], [-2.101, 3.816, -7.564], [-9.444, 3.86, -7.341], [-5.774, 3.875, -7.345], [0.168, -0.004, -6.062], [-0.12, 3.835, -6.154], [-7.608, 3.884, -5.991], [-7.86, 7.72, -6.223], [0.323, 7.715, -6.163], [-3.864, 3.859, -6.045], [-3.968, 7.659, -6.243], [0.0, 1.927, -4.769], [0.0, 5.781, -4.769], [-7.708, 5.781, -4.769], [-7.708, 9.634, -4.769], [-3.854, 1.927, -4.769], [-3.854, 5.781, -4.769], [-3.854, 9.634, -4.769], [-5.781, 9.634, -3.406], [-9.634, 5.781, -3.406], [-1.927, 9.634, -3.406], [-5.781, 5.781, -3.406], [1.927, 5.781, -3.406], [-1.927, 1.927, -3.406], [-1.927, 5.781, -3.406], [-9.634, 3.854, -2.044], [1.927, 3.854, -2.044], [-5.781, 3.854, -2.044], [-5.781, 7.708, -2.044], [1.927, 7.708, -2.044], [-1.927, 3.854, -2.044], [-1.927, 7.708, -2.044], [-3.854, 7.708, -0.681], [-7.708, 3.854, -0.681], [0.0, 7.708, -0.681], [-3.854, 3.854, -0.681], [-7.708, 7.708, -0.681], [3.854, 7.708, -0.681], [0.0, 3.854, -0.681], [-3.854, 9.634, 0.681], [-7.708, 5.781, 0.681], [-3.854, 1.927, 0.681], [-3.854, 5.781, 0.681], [-7.708, 9.634, 0.681], [0.0, 1.927, 0.681], [0.0, 5.781, 0.681], [-1.927, 5.781, 2.044], [-1.927, 9.634, 2.044], [1.927, 5.781, 2.044], [-1.927, 1.927, 2.044], [-5.781, 5.781, 2.044], [-5.781, 9.634, 2.044], [-9.634, 5.781, 2.044], [-1.927, 7.708, 3.406], [-5.781, 3.854, 3.406], [1.927, 7.708, 3.406], [-1.927, 3.854, 3.406], [-5.781, 7.708, 3.406], [-9.634, 3.854, 3.406], [1.927, 3.854, 3.406], [0.0, 3.854, 4.769], [0.0, 7.708, 4.769], [-7.708, 7.708, 4.769], [3.854, 7.708, 4.769], [-3.854, 3.854, 4.769], [-3.854, 7.708, 4.769], [-7.708, 3.854, 4.769], [0.062, 5.788, 6.154], [-3.892, 1.914, 6.17], [-7.737, 9.641, 6.17], [-0.023, 1.944, 6.104], [-3.829, 5.775, 6.117], [-3.907, 9.618, 6.147], [-7.67, 5.777, 6.092], [-9.617, 5.853, 7.377], [-1.882, 5.833, 7.438], [-1.923, 1.907, 7.483], [-5.755, 5.714, 7.462], [-2.012, 9.626, 7.519], [-5.828, 9.628, 7.54], [1.94, 5.799, 7.614], [-5.693, 7.617, 8.813], [-1.969, 3.916, 8.823], [-9.659, 3.978, 8.771], [-5.856, 3.818, 8.88], [1.954, 7.779, 8.993], [-9.509, 7.65, 8.882], [-1.909, 7.685, 8.979], [0.028, 8.697, 10.086], [-0.006, 3.784, 10.123], [0.077, 0.507, 10.19], [-7.809, 3.974, 10.272], [-3.99, 3.605, 10.359], [-3.984, 7.329, 10.43], [-6.83, 6.698, 10.627], [-1.87, 5.662, 10.704], [-9.551, 6.207, 10.906], [-4.379, 9.578, 11.375], [-0.266, 7.276, 12.072], [-2.372, 8.626, 12.431], [-0.522, 2.036, 12.312], [0.616, 4.903, 12.48], [-10.023, 3.924, 12.471], [-8.509, 7.876, 12.534], [-4.155, 5.435, 12.549], [-5.693, 3.402, 12.653], [-5.968, 8.375, 12.73], [-7.453, 5.395, 12.741], [-1.832, 4.135, 12.678], [1.777, 7.978, 12.816], [-3.405, 2.406, 13.489], [-8.243, 10.131, 13.678], [-4.029, 10.292, 13.818], [-1.682, 6.33, 13.788], [-10.058, 6.347, 13.858], [-5.804, 6.374, 14.205], [-3.851, 7.548, 15.017], [-0.938, 3.804, 14.993], [-7.946, 7.553, 15.059], [-5.625, 3.935, 15.098], [-1.641, 8.924, 15.128], [-0.941, 1.211, 15.076], [1.287, 4.994, 15.158], [-10.207, 3.862, 15.177], [-3.295, 4.904, 15.239], [0.607, 7.472, 14.872], [-5.972, 9.111, 15.33], [-8.01, 4.983, 15.381], [-1.356, 6.373, 16.524], [-3.276, 2.408, 16.364], [-3.852, 10.217, 16.553], [-8.396, 10.227, 16.48], [-5.842, 6.375, 16.672], [-10.289, 6.368, 16.536], [-1.176, 3.79, 17.808], [0.766, 7.647, 17.81], [-3.705, 7.643, 17.877], [-8.211, 7.672, 17.887], [-5.674, 3.8, 17.898], [-10.166, 3.805, 17.913], [-3.483, 5.049, 17.913], [-1.517, 8.95, 17.897], [-6.008, 8.94, 17.975], [1.032, 5.073, 17.878], [-7.959, 5.086, 18.006], [-0.882, 1.226, 17.846], [-1.321, 6.353, 19.223], [-3.235, 2.474, 19.219], [-3.877, 10.196, 19.286], [-8.416, 10.213, 19.244], [-5.803, 6.355, 19.304], [-10.326, 6.373, 19.254], [-3.403, 5.053, 20.626], [-1.486, 8.912, 20.651], [-5.98, 8.915, 20.663], [1.074, 5.057, 20.628], [-7.914, 5.056, 20.693], [-0.852, 1.206, 20.605], [-1.131, 3.776, 20.594], [0.799, 7.627, 20.619], [-3.69, 7.626, 20.632], [-8.185, 7.633, 20.646], [-5.61, 3.777, 20.627], [-10.123, 3.78, 20.622], [-1.305, 6.374, 22.01], [-3.248, 2.473, 22.0], [-3.876, 10.208, 22.012], [-8.394, 10.203, 22.011], [-5.815, 6.345, 22.023], [-10.31, 6.369, 22.004], [-1.162, 3.798, 23.338], [0.789, 7.653, 23.392], [-3.706, 7.644, 23.345], [-8.219, 7.654, 23.407], [-5.651, 3.797, 23.354], [-10.136, 3.801, 23.345], [-3.436, 5.062, 23.338], [-1.506, 8.938, 23.477], [-6.003, 8.919, 23.363], [1.031, 5.083, 23.38], [-7.943, 5.09, 23.434], [-0.863, 1.234, 23.342], [-1.311, 6.357, 24.811], [-3.244, 2.491, 24.773], [-3.938, 10.23, 24.728], [-8.368, 10.158, 24.722], [-5.794, 6.327, 24.768], [-10.3, 6.423, 24.761]]}, "structure_relaxed_in_r2scan": {"lattice_angstrom": [[3.854, 7.707, 0.0], [-11.561, 3.854, 0.0], [3.969, 1.067, 39.223]], "species": ["Ga", "Ga", "Ga", "Ga", "Ga", "Ti", "Ti", "Ga", "Ti", "Ti", "Ti", "Ti", "Ti", "Ti", "Ti", "Ti", "Ti", "Ti", "P", "P", "P", "P", "P", "P", "Ti", "Ti", "Ti", "Ti", "Ti", "Ga", "Ga", "Ga", "Ti", "Ga", "Ga", "Ga", "P", "P", "P", "Ga", "P", "P", "P", "P", "Ga", "Ga", "Ga", "Ga", "Ga", "Ga", "Ga", "P", "P", "P", "P", "P", "P", "P", "Ga", "Ga", "Ga", "Ga", "Ga", "Ga", "Ga", "P", "P", "P", "P", "P", "P", "P", "Ga", "Ga", "Ga", "Ga", "Ga", "Ga", "Ga", "P", "P", "P", "P", "P", "P", "P", "Ga", "Ga", "Ga", "Ga", "Ga", "Ga", "Ga", "P", "P", "P", "P", "P", "P", "P", "Ga", "Ga", "Ga", "Ga", "Ga", "Ga", "Ga", "P", "P", "P", "P", "P", "P", "P", "Ga", "Ga", "Ga", "Ga", "Ga", "Ga", "Ga", "P", "P", "P", "P", "P", "P", "P", "Ga", "Ga", "Ga", "Ga", "Ga", "Ga", "Ga", "Ti", "Ti", "P", "P", "Ti", "Ti", "Ti", "Ga", "P", "Ti", "P", "Ti", "Ti", "P", "P", "Ti", "Ti", "Ti", "Ti", "Ti", "P", "Ti", "Ti", "Ti", "Ti", "Ga", "Ga", "Ga", "Ti", "Ga", "Ti", "Ga", "Ga", "Ti", "Ti", "Ti", "Ti", "Ti", "Ti", "Ga", "Ga", "Ga", "Ga", "Ga", "Ga", "Ti", "Ti", "Ti", "Ti", "Ti", "Ti", "Ti", "Ti", "Ti", "Ti", "Ti", "Ti", "Ga", "Ga", "Ga", "Ga", "Ga", "Ga", "Ti", "Ti", "Ti", "Ti", "Ti", "Ti", "Ti", "Ti", "Ti", "Ti", "Ti", "Ti", "Ga", "Ga", "Ga", "Ga", "Ga", "Ga", "Ti", "Ti", "Ti", "Ti", "Ti", "Ti", "Ti", "Ti", "Ti", "Ti", "Ti", "Ti"], "cartesian_positions_angstrom": [[1.505, 4.028, -13.18], [-0.884, 7.878, -13.263], [-7.478, 4.035, -13.192], [-5.361, 7.731, -13.033], [3.632, 7.803, -13.111], [-5.736, 10.242, -13.134], [-5.182, 2.714, -13.115], [-2.871, 3.985, -13.107], [-7.705, 6.667, -13.1], [1.373, 6.667, -13.133], [-3.007, 6.536, -13.025], [-0.563, 2.584, -12.82], [-0.72, 5.329, -11.847], [-9.65, 5.057, -11.687], [-8.254, 9.267, -11.531], [-2.899, 1.623, -11.506], [-5.582, 5.369, -11.548], [-3.713, 9.602, -11.299], [-4.954, 2.908, -10.706], [-6.228, 10.485, -10.719], [-3.883, 7.181, -10.866], [-7.908, 6.504, -10.652], [1.061, 6.757, -10.665], [-1.134, 3.229, -10.508], [1.238, 3.641, -10.415], [-1.414, 7.811, -10.62], [-0.624, 0.66, -10.364], [-6.146, 8.014, -10.301], [-3.102, 4.859, -10.244], [2.654, 5.704, -8.969], [-9.821, 5.47, -8.942], [-2.679, 1.72, -8.771], [-0.519, 5.295, -9.009], [-5.322, 5.701, -8.818], [-2.411, 9.813, -8.79], [-4.948, 9.801, -8.696], [-0.872, 8.034, -8.179], [2.317, 7.597, -7.572], [1.655, 3.825, -7.741], [-2.831, 6.472, -8.166], [-5.926, 7.782, -7.663], [-2.101, 3.808, -7.584], [-9.453, 3.862, -7.354], [-5.79, 3.895, -7.378], [0.169, -0.003, -6.064], [-0.143, 3.837, -6.18], [-7.608, 3.882, -6.003], [-7.855, 7.717, -6.251], [0.294, 7.7, -6.152], [-3.866, 3.861, -6.073], [-3.914, 7.667, -6.248], [0.0, 1.927, -4.769], [0.0, 5.781, -4.769], [-7.708, 5.781, -4.769], [-7.708, 9.634, -4.769], [-3.854, 1.927, -4.769], [-3.854, 5.781, -4.769], [-3.854, 9.634, -4.769], [-5.781, 9.634, -3.406], [-9.634, 5.781, -3.406], [-1.927, 9.634, -3.406], [-5.781, 5.781, -3.406], [1.927, 5.781, -3.406], [-1.927, 1.927, -3.406], [-1.927, 5.781, -3.406], [-9.634, 3.854, -2.044], [1.927, 3.854, -2.044], [-5.781, 3.854, -2.044], [-5.781, 7.708, -2.044], [1.927, 7.708, -2.044], [-1.927, 3.854, -2.044], [-1.927, 7.708, -2.044], [-3.854, 7.708, -0.681], [-7.708, 3.854, -0.681], [0.0, 7.708, -0.681], [-3.854, 3.854, -0.681], [-7.708, 7.708, -0.681], [3.854, 7.708, -0.681], [0.0, 3.854, -0.681], [-3.854, 9.634, 0.681], [-7.708, 5.781, 0.681], [-3.854, 1.927, 0.681], [-3.854, 5.781, 0.681], [-7.708, 9.634, 0.681], [0.0, 1.927, 0.681], [0.0, 5.781, 0.681], [-1.927, 5.781, 2.044], [-1.927, 9.634, 2.044], [1.927, 5.781, 2.044], [-1.927, 1.927, 2.044], [-5.781, 5.781, 2.044], [-5.781, 9.634, 2.044], [-9.634, 5.781, 2.044], [-1.927, 7.708, 3.406], [-5.781, 3.854, 3.406], [1.927, 7.708, 3.406], [-1.927, 3.854, 3.406], [-5.781, 7.708, 3.406], [-9.634, 3.854, 3.406], [1.927, 3.854, 3.406], [0.0, 3.854, 4.769], [0.0, 7.708, 4.769], [-7.708, 7.708, 4.769], [3.854, 7.708, 4.769], [-3.854, 3.854, 4.769], [-3.854, 7.708, 4.769], [-7.708, 3.854, 4.769], [0.047, 5.788, 6.16], [-3.904, 1.915, 6.157], [-7.741, 9.643, 6.166], [-0.006, 1.942, 6.102], [-3.828, 5.776, 6.122], [-3.903, 9.624, 6.143], [-7.668, 5.774, 6.081], [-9.6, 5.858, 7.394], [-1.892, 5.829, 7.472], [-1.927, 1.893, 7.453], [-5.76, 5.71, 7.463], [-2.014, 9.625, 7.536], [-5.829, 9.637, 7.535], [1.934, 5.794, 7.622], [-5.684, 7.621, 8.797], [-1.982, 3.881, 8.812], [-9.652, 3.97, 8.786], [-5.852, 3.822, 8.894], [1.918, 7.787, 8.966], [-9.462, 7.652, 8.884], [-1.902, 7.688, 9.011], [0.043, 8.707, 10.161], [0.012, 3.758, 10.072], [0.031, 0.61, 10.116], [-7.799, 3.954, 10.304], [-3.959, 3.624, 10.357], [-4.027, 7.278, 10.471], [-6.915, 6.787, 10.575], [-1.855, 5.664, 10.662], [-9.58, 6.174, 10.96], [-4.415, 9.521, 11.334], [-0.267, 7.229, 12.065], [-2.349, 8.639, 12.395], [-0.506, 2.021, 12.319], [0.616, 4.899, 12.425], [-9.983, 4.008, 12.514], [-8.488, 7.895, 12.536], [-4.14, 5.382, 12.542], [-5.706, 3.383, 12.609], [-5.922, 8.274, 12.763], [-7.447, 5.428, 12.691], [-1.816, 4.151, 12.656], [1.757, 8.01, 12.81], [-3.398, 2.462, 13.502], [-8.206, 10.164, 13.646], [-4.046, 10.292, 13.793], [-1.712, 6.345, 13.768], [-10.065, 6.362, 13.86], [-5.793, 6.297, 14.224], [-3.848, 7.574, 14.981], [-0.924, 3.826, 14.98], [-7.906, 7.55, 15.034], [-5.633, 3.876, 15.04], [-1.628, 8.917, 15.121], [-0.98, 1.238, 15.097], [1.33, 4.977, 15.121], [-10.224, 3.868, 15.214], [-3.318, 4.916, 15.265], [0.608, 7.442, 14.825], [-5.963, 9.114, 15.328], [-8.004, 4.981, 15.337], [-1.351, 6.381, 16.5], [-3.301, 2.416, 16.376], [-3.826, 10.208, 16.54], [-8.405, 10.25, 16.474], [-5.825, 6.368, 16.682], [-10.297, 6.379, 16.52], [-1.178, 3.789, 17.795], [0.78, 7.644, 17.78], [-3.693, 7.65, 17.868], [-8.206, 7.673, 17.867], [-5.653, 3.8, 17.886], [-10.143, 3.797, 17.93], [-3.465, 5.058, 17.948], [-1.502, 8.952, 17.938], [-5.992, 8.934, 17.966], [1.035, 5.067, 17.876], [-7.94, 5.09, 17.982], [-0.862, 1.228, 17.878], [-1.312, 6.364, 19.219], [-3.247, 2.482, 19.244], [-3.873, 10.218, 19.269], [-8.408, 10.22, 19.258], [-5.797, 6.35, 19.287], [-10.332, 6.358, 19.257], [-3.422, 5.067, 20.638], [-1.494, 8.912, 20.669], [-6.0, 8.932, 20.653], [1.068, 5.056, 20.615], [-7.919, 5.066, 20.674], [-0.874, 1.219, 20.615], [-1.145, 3.794, 20.589], [0.785, 7.624, 20.609], [-3.706, 7.645, 20.636], [-8.2, 7.635, 20.628], [-5.627, 3.773, 20.639], [-10.135, 3.805, 20.634], [-1.315, 6.38, 22.029], [-3.255, 2.489, 22.015], [-3.88, 10.217, 22.036], [-8.398, 10.198, 21.98], [-5.825, 6.359, 22.021], [-10.304, 6.37, 22.01], [-1.142, 3.793, 23.356], [0.774, 7.666, 23.404], [-3.694, 7.627, 23.385], [-8.21, 7.662, 23.434], [-5.642, 3.805, 23.382], [-10.133, 3.794, 23.354], [-3.417, 5.05, 23.335], [-1.513, 8.949, 23.46], [-5.981, 8.913, 23.347], [1.047, 5.102, 23.349], [-7.934, 5.089, 23.399], [-0.857, 1.215, 23.328], [-1.333, 6.368, 24.813], [-3.246, 2.498, 24.767], [-3.947, 10.238, 24.746], [-8.39, 10.167, 24.75], [-5.819, 6.346, 24.77], [-10.285, 6.445, 24.778]]}}], "notes_on_the_results": {"notes": ["in all of its cells the two crystals have mixed, so the interface isn't abrupt: the barrier there is that of the mixed layer found, and not of the contact's own crystal and face, and the interface energy includes the heat of that reaction, as far as this thin cell and short search let it go", "the search could add or remove atoms at the chemical potentials given, as if from a reservoir, and the interface energy includes what that gained; had the two crystals been their only source, with pure elements left over, the same cells would give 0.56 J/m², or less if those elements reacted in turn"]}, "run_times": ["structure search with the learned potential PET-MAD, 3 runs (188 to 256 atoms): 810 to 1,238 s each on 16 vCPUs (AMD EPYC, Intel Xeon).", "r²SCAN relaxation in our DFT code, 2 runs (228 to 256 atoms): 405 to 802 s each on 60 vCPUs (AMD EPYC, Intel Xeon).", "r²SCAN single point in our DFT code (256 atoms): 845 s on 60 vCPUs (AMD EPYC).", "r²SCAN relaxation in our DFT code (188 atoms): 1,041 s on 16 vCPUs (Intel Xeon).", "r²SCAN single point in our DFT code (188 atoms): 283 s on 16 vCPUs (Intel Xeon).", "r²SCAN single point in our DFT code (228 atoms): 274 s on 60 vCPUs (AMD EPYC)."]}